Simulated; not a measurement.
{"formula": "Ag2CrTi2S6", "space_group": "C2/m", "property": "effective masses", "method": {"name": "r²SCAN without spin–orbit coupling or phonons, as the bare bands' conductivity masses, averaged over each edge's carriers at 300 K", "program": "The DFT code and BoltzTraP2 26.3.1", "known_error": "We have no test on magnets, whose masses depend strongly on the functional."}, "notes": ["A carrier's mass is the harmonic mean over directions.", "The distance to the next band is the least at one k-point, among the states within 0.1 eV of the edge.", "The moments are held in their order, which a real crystal may have lost at 300 K. Another order, even of nearly the same energy, can halve or double a heavy mass.", "Values are capped at 50 mₑ. A heavier mass is only rough, and the interpolation's noise can make it far too light.", "The remaining notes are on the crystal's structure and ground state.", "r²SCAN can choose the wrong magnetic order, or give one to a crystal that really has none."], "caution": "Some of these results are doubtful; see the notes after them.", "structure": {"cell": {"a": 5.996, "b": 10.659, "c": 8.139, "beta": 125.48}, "sites": [["Ag", "4g", 0, 0.1456, 0], ["Cr", "2c", 0, 0, 0.5], ["Ti", "4h", 0, 0.3506, 0.5], ["S", "4i", 0.498, 0, 0.72], ["S", "8j", 0.0005, 0.1652, 0.3007]], "relaxed_in": "r²SCAN", "starting_structure": "a calculated one from the Alexandria database"}, "values": {"electron_mass_mₑ": 1.3, "electron_masses_by_direction_mₑ": {"along a": 0.74, "normal to the ab plane": 1.7, "along b": 2.7}, "electron_density_of_states_mass_mₑ": 2.7, "effective_density_of_conduction_states_at_300_K_per_cm3": 1.1e+20, "distance_to_the_next_conduction_band_of_its_spin_eV": 0.17, "hole_mass_mₑ": 2.2, "hole_masses_by_direction_mₑ": {"along b": 0.82, "along a": 8.4, "normal to the ab plane": "over 50"}, "hole_density_of_states_mass_mₑ": 7.2, "effective_density_of_valence_states_at_300_K_per_cm3": 4.8e+20, "distance_to_the_next_valence_band_of_its_spin_eV": 0.54}, "ground_state": {"method": "r²SCAN", "program": "dft", "energy_above_hull_meV_per_atom": 39, "magnetic_order": "antiferromagnetic"}, "notes_on_the_results": {"notes": ["Holes: 0.82 mₑ along b, 8.44 along a and 210 normal to the ab plane, with a harmonic mean of 2.23. Their density-of-states mass, with all bands and valleys, is 7.19 mₑ. At the edge's own wavevector, the next band of its spin lies 0.98 eV lower. Among the states within 0.1 eV of the edge, that vertical distance falls to about 0.54 eV.", "The gap of these bands, 0.26 eV, is well under HSE06's, 1.15, but HSE06 can overstate the gaps of such compounds, so either may be the nearer.", "The real crystal may be a metal, without these band edges.", "The magnetic cell is twice as large as the crystal's primitive cell. That folds the bands, so the next band can be the same one, brought from another wavevector.", "The remaining notes are on the crystal's structure and ground state.", "The crystal's relaxation moved far from the starting structure.", "Calculated moments can open a gap as narrow as this crystal's in one that is really a metal, as r²SCAN's do in TaSe₂, though a real gap may also be wider."]}, "run_times": {"this_property": ["r²SCAN single point with band energies, 6 runs (22 atoms, 240 k-points, spin-polarised): from 45 s (bands at 1 k-point) to 2.3 min (bands at 320 k-points) on 16 vCPUs (AMD EPYC), summing to 8.9 min.", "BoltzTraP2, band interpolation and Boltzmann transport (22 atoms, 8 bands, 540 irreducible k-points): 4 s on 4 vCPUs (Intel Xeon).", "Together these used 2.4 vCPU-hours."]}}